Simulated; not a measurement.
{"step": "SiFCH3* → CH3* + SiF*", "face": "Mo₃Si(110)", "about": "Part of a network of reactions for the thermal atomic layer deposition of Mo3Si on itself. The slab was cut from the crystal at rev-vdW-DF2's lattice (a = 4.891 Å), and is 6.7 Å thick, with its lowest 44% of atoms held and Si outermost. In rev-vdW-DF2 it had the lowest surface energy of 15 endings of 5 low-index faces that aren't polar, each in its smallest cell, at chemical potentials midway between those of the film's equilibria with its two neighbouring solids. In rev-vdW-DF2's tests of this slab with Cl, CO and an adatom, a finer k-mesh than the energies' moved an energy of adsorption by up to 0.008 eV (0.5%), a wider cell (where the site was the same) by 0.005 eV (0.3%), and more held layers by 0.05 eV (3.1%), where the percentages are of those energies' mean size.", "method": "Plane-wave PAW DFT in our DFT code. rev-vdW-DF2 made the structures and vibrations, from starts that learned potentials proposed, and r²SCAN+rVV10, optB88-vdW and RPBE are single points on those structures. optB88-vdW is close kin to rev-vdW-DF2, so their agreement shows little, and RPBE has no dispersion, so it binds large fragments too weakly. A star marks what is adsorbed. Each fragment is alone in its cell on a clean face, where a film that grows is crowded and rough. Energies are electronic, with no zero-point energy unless they say so. The slab is Mo48Si24, with its lowest 32 atoms held, in a cell of 1.35 nm² by 25 Å, with a dipole correction. Its k-mesh is 2×2 shifted for structures and 3×3 shifted for energies, which are extrapolated from a Gaussian smearing of 0.2 eV. Each energy had a search for lower electronic states. rev-vdW-DF2's also tested for a magnet, and the other methods have spin only where it found one. Wavenumbers are with the slab held still, so by the reduced mass the stretch of a bond to one of its atoms is too low, by up to about half where that atom is much the lighter. Reactants and products are each at their lowest found, and apart, from runs that aren't among those timed here. Atoms count as bonded within 1.22 times the sum of their covalent radii plus 0.1 Å, and hollows of different stacking aren't told apart.", "search": "The learned potential PET-MAD began 18 scans and 40 guesses with the bonds half made, and refined the lowest, which it also tried at 24 other places. Another learned potential climbed from 32 copies of the lowest tops. DFT tried 3 of the lowest paths, and a lower one may exist. Moves between sites and conformers are taken to be faster than the step. One calculator jumped between all these structures, which is the likely cause of any warning on its trajectory's energy.", "known_errors": ["Against 15 barriers of small molecules on Ru, Rh, Ir and NiAl, derived from measurements (three are those of functionals that match molecular beams, one of them RPBE), the mean absolute error was 0.41 eV (46% of the mean size) in rev-vdW-DF2, 0.50 (55%) in r²SCAN+rVV10, 0.35 (39%) in optB88-vdW and 0.16 (18%) in RPBE. On average rev-vdW-DF2 put the 7 from the gas 0.56 eV (77%) too low, the 5 splittings on the surface 0.29 eV (31%) too low and the 3 recombinations 0.28 eV (22%) too high. In rev-vdW-DF2, 29 differences between them of over 0.2 eV (0.87 on average) were 58% off, and 86% had the right sign. So rev-vdW-DF2 missed our pass mark (0.2 eV and 25%, with differences under 50% off and 85% right in sign). RPBE met it. Trends between faces are barely tested. No measured case had a halogen, a precursor or a large ligand, or was on Mo or a silicide.", "A random 162 steps were searched again on PET-MAD alone, about three times as hard and from another seed. In rev-vdW-DF2 its top was over 0.1 eV lower (about 14% of a typical barrier) in 24, and that much higher in 11. Only 10 of the lower ones were converged saddles that lead to the products, and those were at most 0.5 eV lower.", "As a test of the program alone, VASP made r²SCAN+rVV10 single points on the same structures for 1099 steps of smaller fragments without spin. Its barriers differed from our DFT code's by a mean 0.004 eV (0.6% of their mean size), and by at most 0.03."], "outcome": "The top is a saddle that was converged on DFT's forces, with a negative curvature along its mode. DFT relaxations from its two sides gave the structures before and after it. Those could stop at 0.05 eV/Å, so either may be a shelf and no true minimum.", "top_above_the_reactants_eV": {"rev-vdW-DF2": 1.03, "r²SCAN+rVV10": 1.05, "optB88-vdW": 1.11, "RPBE": 1.09, "range": "0.08 eV, 7% of their mean size (0.08 eV without RPBE)"}, "reaction_energy_eV": {"rev-vdW-DF2": 0.15, "r²SCAN+rVV10": 0.15, "optB88-vdW": 0.2, "RPBE": 0.17, "range": "0.05 eV, 30% of their mean size (0.05 eV without RPBE)", "signs": "agree"}, "rates": {"about": "By transition-state theory, at kT/h over the highest in free energy of the top and the two sides, with no tunnelling, diffusion or count of equivalent paths. Where two fragments meet, a constant is per site, and is to be multiplied by both coverages. The adsorbate's atoms vibrate harmonically on a rigid slab, with imaginary modes and those under 50 cm⁻¹ raised to that, which understates the entropy of what is loosely bound.", "°C": [200, 300, 400], "forward": {"rev-vdW-DF2_zero_point_change_to_the_top_eV": -0.04, "rev-vdW-DF2_prefactor_over_the_top_at_300_°C_per_s": "1.9e+12", "log10_rate_constant_per_s": {"rev-vdW-DF2": [1.8, 3.6, 4.9], "r²SCAN+rVV10": [1.5, 3.4, 4.8], "optB88-vdW": [0.8, 2.9, 4.3], "RPBE": [1.1, 3.1, 4.5], "range": [1.0, 0.7, 0.6], "range_without_RPBE": [1.0, 0.7, 0.6]}}, "backward": {"rev-vdW-DF2_zero_point_change_to_the_top_eV": -0.02, "rev-vdW-DF2_prefactor_over_the_top_at_300_°C_per_s": "8.4e+11", "log10_rate_constant_per_s": {"rev-vdW-DF2": [2.8, 4.4, 5.5], "r²SCAN+rVV10": [2.6, 4.3, 5.4], "optB88-vdW": [2.5, 4.1, 5.3], "RPBE": [2.4, 4.1, 5.2], "range": [0.4, 0.3, 0.3], "range_without_RPBE": [0.3, 0.3, 0.2]}}}, "in_rev-vdW-DF2": {"apart": {"SiFCH3*": "Si to 1 Mo and 1 Si", "CH3*": "C to 1 Si", "SiF*": "Si to 2 Mo and 2 Si"}, "along_the_path": {"before": {"eV_against_the_top_on_the_structures_mesh": -1.03, "parting_C1–Si5_Å": 1.88, "bonded": "Si to 1 Mo and 1 Si"}, "top": {"eV_against_the_top_on_the_structures_mesh": 0.0, "parting_C1–Si5_Å": 2.15, "bonded": "C to 1 Si; Si to 2 Mo and 2 Si"}, "after": {"eV_against_the_top_on_the_structures_mesh": -0.78, "parting_C1–Si5_Å": 3.13, "bonded": "C to 1 Si; Si to 2 Mo and 2 Si"}}, "at_the_top": {"bonds_to_the_slab_Å": {"C1–Si(s)": [2.25], "Si5–Si(s)": [2.4, 2.7], "Si5–Mo(s)": [2.5, 2.54]}, "own_bonds_Å": {"C1–H2": 1.1, "C1–H3": 1.1, "C1–H4": 1.1, "C1–Si5": 2.15, "Si5–F6": 1.62}, "bader_charge_e": -0.4, "bader_charges_e": {"C1": -0.69, "H2": 0.05, "H3": 0.06, "H4": 0.04, "Si5": 1.01, "F6": -0.86}, "work_function_eV": {"clean": 4.7, "with_it": 4.75}, "d_band_centre_of_the_bonded_atoms_when_clean_eV": -0.28, "largest_move_of_a_slab_atom_Å": 0.11, "wavenumbers_cm-1": "237i 96 105 132 159 188 247 310 369 591 693 816 1188 1371 1375 2904 2954 3031", "structure_Å": "C1 0.00 0.00 2.29; H2 0.90 0.59 2.04; H3 -0.57 0.68 2.95; H4 0.34 -0.89 2.84; Si5 -1.86 -0.66 1.43; F6 -2.51 -0.86 2.91; Si(s) 0.02 -0.10 0.05; Mo(s) -1.59 -2.27 -0.52; Mo(s) -2.41 0.75 -0.56; Si(s) -4.00 -1.44 -0.01"}}, "run_times": ["a search for a fragment's poses with the learned potential PET-MAD (78 atoms): 552 s on 16 vCPUs (AMD EPYC).", "a search for a step's saddles with the learned potential PET-MAD (78 atoms): 598 s on 16 vCPUs (AMD EPYC).", "rev-vdW-DF2 search for a saddle and its ends in our DFT code, with the learned potential PET-MAD choosing the steps (78 atoms): 1,073 s on 16 vCPUs (AMD EPYC).", "rev-vdW-DF2 relaxation of a slab in our DFT code (72 atoms): 31 s on 16 vCPUs (AMD EPYC).", "rev-vdW-DF2 single point on a slab in our DFT code, with a search for lower electronic states, 3 runs (72 to 78 atoms): 15 to 431 s each on 16 vCPUs (AMD EPYC).", "r²SCAN+rVV10 single point on a slab in our DFT code, with a search for lower electronic states, 2 runs (72 to 78 atoms): 108 to 252 s each on 16 vCPUs (AMD EPYC).", "optB88-vdW single point on a slab in our DFT code, with a search for lower electronic states, 2 runs (72 to 78 atoms): 43 to 85 s each on 16 vCPUs (AMD EPYC).", "RPBE single point on a slab in our DFT code, with a search for lower electronic states, 2 runs (72 to 78 atoms): 35 to 67 s each on 16 vCPUs (AMD EPYC).", "searches for saddles and their ends with a learned potential, and not DFT (78 atoms): 27 s on one shared H100.", "rev-vdW-DF2 force constants of an adsorbate by finite differences in our DFT code (78 atoms): 730 s on 16 vCPUs (AMD EPYC)."]}